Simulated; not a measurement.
{"formula": "BiZn2ScO6", "space_group": "R3", "property": "electric field gradients and quadrupole couplings", "method": {"name": "r²SCAN", "program": "dft", "known_error": "In our tests on 74 crystals, 83 quadrupole couplings of various elements lay typically 10% from the measured ones, and within 25% four times in five, though small ones can be far off."}, "notes": ["The gradients are for atoms at rest. Vzz is the tensor's principal value of largest size. A coupling is the size of eQVzz/h, for the isotope's tabulated quadrupole moment Q (Stone, IAEA, INDC(NDS)-0833, 2021, and for Bi arXiv:2503.19488). A site's number counts its element's sites in the structure's order. The gradients are calculated with harder PAW data than usual, which can change the gradients at elements other than Bi by about a tenth.", "Spin–orbit coupling is left out, which can move the gradients at and beside Bi. In our tests it moved some heavy elements' by next to nothing, and Bi's in Bi₂Se₃ by over half.", "The remaining notes are on the crystal's structure and ground state.", "The gap of an oxide of Zn, Cd, In or tetravalent Sn in r²SCAN is often half the real one."], "caution": "Some of these results are doubtful; see the notes after them.", "structure": {"cell": {"a": 5.319, "c": 14.277}, "sites": [["Bi", "3a", 0, 0, 0], ["Zn", "3a", 0, 0, 0.2152], ["Zn", "3a", 0, 0, 0.7145], ["Sc", "3a", 0, 0, 0.497], ["O", "9b", 0.0047, 0.3064, 0.5977], ["O", "9b", 0.0034, 0.6976, 0.0974]], "relaxed_in": "r²SCAN", "starting_structure": "a calculated one from the Alexandria database"}, "values": {"sites": {"Bi": {"Vzz_1e21_V_per_m2": 2.77, "asymmetry": 0.0, "Vzz_axis": "along c", "isotope": "209Bi", "quadrupole_coupling_size_MHz": 28.2, "highest_NQR_line_MHz": 4.7}, "Zn1": {"Vzz_1e21_V_per_m2": 4.94, "asymmetry": 0.0, "isotope": "67Zn", "quadrupole_coupling_size_MHz": 14.6, "highest_NQR_line_MHz": 4.37}, "Zn2": {"Vzz_1e21_V_per_m2": 5.86, "asymmetry": 0.0, "isotope": "67Zn", "quadrupole_coupling_size_MHz": 17.3, "highest_NQR_line_MHz": 5.19}, "Sc": {"Vzz_1e21_V_per_m2": 0.8, "asymmetry": 0.0, "isotope": "45Sc", "quadrupole_coupling_size_MHz": 4.26, "highest_NQR_line_MHz": 0.913}, "O1": {"Vzz_1e21_V_per_m2": 9.75, "asymmetry": 0.54, "isotope": "17O", "quadrupole_coupling_size_MHz": 6.03, "highest_NQR_line_MHz": 1.72}, "O2": {"Vzz_1e21_V_per_m2": 6.33, "asymmetry": 0.94, "isotope": "17O", "quadrupole_coupling_size_MHz": 3.92, "highest_NQR_line_MHz": 1.05}}}, "ground_state": {"method": "r²SCAN", "program": "dft", "energy_above_hull_meV_per_atom": 32, "magnetic_order": "none"}, "notes_on_the_results": {"notes": ["By Löwdin's projections, Bi's p orbital along the axis of Vzz holds 0.58 electrons, and the two across it 0.57 each on average. These counts move charge from anions to cations, so they compare only between sites with like neighbours, and to about 0.03 electron. In our tests an imbalance of under 0.2 electron followed the gradient poorly.", "Where the asymmetry is near 1, Vzz's sign and axis say little."]}, "run_times": {"this_property": ["r²SCAN single point with electric field gradients (10 atoms, 7×7×7 k-mesh, 800 eV cutoff): 31 s on 4 vCPUs (AMD EPYC).", "r²SCAN single point (10 atoms, 7×7×7 k-mesh): 21 s on 4 vCPUs (AMD EPYC).", "Together these used 3.5 vCPU-minutes."]}}